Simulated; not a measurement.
{"formula": "Y2Cr4Ge3C3", "space_group": "C2/c", "property": "orbital make-up of the electronic states", "method": {"name": "r²SCAN, with Löwdin's projections of the states", "program": "our DFT code", "known_error": "In our tests on 61 crystals, our DFT code and VASP agreed within 0.05 eV on a centre and 1 point on a share nine times in ten, but another choice of orbitals often changes a share by 10 to 60% of itself, and typically moves a centre by 0.1 eV, or by 0.3 for an early metal's d and 0.7 for a metal's p."}, "notes": ["Our DFT code projects the states on free atoms' orbitals, made orthogonal by Löwdin's method, and our own script averages over energy, so counts and shares are approximate.", "A shell's centre is the mean energy of the middle 80% of its filled states, over all its element's atoms, and its marks are the means around their 10% and 90% points. Its count includes its share of the bonds, so a formally empty shell has one too.", "Energies are from the Fermi level, and states are counted down to −17 eV. A shell may have gaps between its marks, so its centre is a mean and needn't be a level. Weight in a distant band can pull a mark far out, and the centre too.", "Densities of states are of both spins, and are converged to about 5%, except beside narrow peaks and in dips. Those at the Fermi level are averaged over about 0.1 eV, so beside a steep edge they take in its tail.", "The rest of the states lies in shells that aren't named, such as most elements' outer s, or in no orbital, as between the atoms. Most metals' empty p shells aren't projected on, so their neighbours' counts and shares take in part of that weight.", "The d shell of Y is wide enough to take in part of the neighbours' states, so its weight in the filled states and at the Fermi level can be too high.", "The remaining notes are on the crystal's structure and ground state.", "r²SCAN puts the magnetic metals Cr, Fe and Co too low in energy beside many of their compounds, so one that has been made can seem unstable, most of all where that element is among its competing phases.", "r²SCAN can give a metal moments that are too large, or that the real one lacks, and can choose the wrong order."], "values": {"filled_shells": {"Y 4d": {"electrons_per_atom": 2.1, "centre_eV": null, "lower_mark_eV": null, "upper_mark_eV": -0.8}, "Cr 3d": {"electrons_per_atom": 5.0, "centre_eV": -2.55, "lower_mark_eV": -5.9, "upper_mark_eV": -0.7}, "Ge 4s": {"electrons_per_atom": 1.4, "centre_eV": -9.07, "lower_mark_eV": -12.2, "upper_mark_eV": -3.6}, "Ge 4p": {"electrons_per_atom": 2.9, "centre_eV": null, "lower_mark_eV": null, "upper_mark_eV": -1.3}, "C 2p": {"electrons_per_atom": 3.3, "centre_eV": -3.8, "lower_mark_eV": -5.4, "upper_mark_eV": -1.6}}, "states_at_the_fermi_level_per_eV_per_atom": 0.19, "mean_states_per_eV_per_atom_in_ranges_from_the_fermi_level": {"−1.5 to 0 eV": 0.57, "−0.3 to 0 eV": 0.23, "0 to 0.3 eV": 0.19, "0 to 1.5 eV": 0.59}, "shares_at_the_fermi_level_percent": {"Cr 3d": 51, "Ge 4p": 20, "Y 4d": 15, "C 2p": 6, "Ge 4s": 3, "the rest": 4}, "states_at_the_fermi_level_per_eV_per_atom_of_its_element": {"Y 4d": 0.17, "Cr 3d": 0.29, "Ge 4s": 0.026, "Ge 4p": 0.15, "C 2p": 0.046}}, "structure": {"cell": {"a": 9.387, "b": 5.417, "c": 13.329, "beta": 103.23}, "sites": [["Y", "8f", 0.0409, 0.0789, 0.8841], ["Cr", "8f", 0.1083, 0.4065, 0.0763], ["Cr", "8f", 0.23, 0.4226, 0.4239], ["Ge", "4e", 0, 0.4377, 0.25], ["Ge", "8f", 0.2413, 0.1591, 0.2506], ["C", "4c", 0.25, 0.25, 0], ["C", "8f", 0.09, 0.2697, 0.5001]], "relaxed_in": "r²SCAN", "starting_structure": "a calculated one from the Open Quantum Materials Database"}, "ground_state": {"method": "r²SCAN", "program": "our DFT code", "energy_above_hull_meV_per_atom": 28, "magnetic_order": "antiferromagnetic"}, "notes_on_the_results": {"notes": ["Part of Y 4d lies far down, among the s bands, which pull its lower mark down to −10.4 eV, and can pull its centre too, which comes out at −3.74 eV, so neither is given as a value.", "Part of Ge 4p lies far down, among the s bands, which pull its lower mark down to −8.9 eV, and can pull its centre too, which comes out at −3.92 eV, so neither is given as a value.", "Within 1.5 eV of the Fermi level the density of states, per eV and atom and averaged over about 0.1 eV, is highest (0.88) at −1.25 eV. It stays above half of that from −1.68 to −0.33 eV, which reaches beyond those 1.5 eV. Within 1.5 eV of the Fermi level it is lowest (0.14) at +0.05 eV."]}, "run_times": {"this_property": ["Our DFT code, r²SCAN single point with density of states (24 atoms, 192 k-points, 1,125-point k-mesh for the density of states, spin-polarised): 11 min on 16 vCPUs (AMD EPYC)."]}}